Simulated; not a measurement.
{"formula": "LaPd6Ga4", "space_group": "P-6m2", "property": "orbital make-up of the electronic states", "method": {"name": "r²SCAN, with Löwdin's projections of the states", "program": "our DFT code", "known_error": "In our tests on 61 crystals, our DFT code and VASP agreed within 0.05 eV on a centre and 1 point on a share nine times in ten, but another choice of orbitals often changes a share by 10 to 60% of itself, and typically moves a centre by 0.1 eV, or by 0.3 for an early metal's d and 0.7 for a metal's p."}, "notes": ["Our DFT code projects the states on free atoms' orbitals, made orthogonal by Löwdin's method, and our own script averages over energy, so counts and shares are approximate.", "A shell's centre is the mean energy of the middle 80% of its filled states, over all its element's atoms, and its marks are the means around their 10% and 90% points. Its count includes its share of the bonds, so a formally empty shell has one too.", "Energies are from the Fermi level, and states are counted down to −12 eV, or −17 for La 5d, Ga 4s and Ga 4p. A shell may have gaps between its marks, so its centre is a mean and needn't be a level. Weight in a distant band can pull a mark far out, and the centre too.", "Densities of states are of both spins, and are converged to about 5%, except beside narrow peaks and in dips. Those at the Fermi level are averaged over about 0.1 eV, so beside a steep edge they take in its tail.", "The rest of the states lies in shells that aren't named, such as most elements' outer s, or in no orbital, as between the atoms. Most metals' empty p shells aren't projected on, so their neighbours' counts and shares take in part of that weight.", "The d shell of La is wide enough to take in part of the neighbours' states, so its weight in the filled states and at the Fermi level can be too high.", "The f shell of La is empty in the free atom, so its count is mixed in from other states, and its weight in the filled states and at the Fermi level depends much on the projection."], "values": {"filled_shells": {"La 5d": {"electrons_per_atom": 2.0, "centre_eV": -2.71, "lower_mark_eV": -6.6, "upper_mark_eV": -0.3}, "La 4f": {"electrons_per_atom": 0.2, "centre_eV": -2.15, "lower_mark_eV": -4.8, "upper_mark_eV": -0.3}, "Pd 4d": {"electrons_per_atom": 9.3, "centre_eV": -3.35, "lower_mark_eV": -5.0, "upper_mark_eV": -1.9}, "Ga 4s": {"electrons_per_atom": 1.2, "centre_eV": -6.76, "lower_mark_eV": -9.1, "upper_mark_eV": -1.4}, "Ga 4p": {"electrons_per_atom": 2.1, "centre_eV": -3.47, "lower_mark_eV": -6.5, "upper_mark_eV": -0.6}}, "states_at_the_fermi_level_per_eV_per_atom": 0.45, "mean_states_per_eV_per_atom_in_ranges_from_the_fermi_level": {"−1.5 to 0 eV": 0.34, "−0.3 to 0 eV": 0.43, "0 to 0.3 eV": 0.41, "0 to 1.5 eV": 0.41}, "shares_at_the_fermi_level_percent": {"Ga 4p": 36, "Pd 4d": 31, "La 5d": 16, "Ga 4s": 6, "La 4f": 2, "the rest": 9}, "states_at_the_fermi_level_per_eV_per_atom_of_its_element": {"La 5d": 0.82, "La 4f": 0.082, "Pd 4d": 0.26, "Ga 4s": 0.071, "Ga 4p": 0.45}}, "structure": {"cell": {"a": 7.299, "c": 3.975}, "sites": [["La", "1a", 0, 0, 0], ["Pd", "3j", 0.5334, 0.4666, 0], ["Pd", "3k", 0.2009, 0.7991, 0.5], ["Ga", "1c", "1/3", "2/3", 0], ["Ga", "3k", 0.7978, 0.2022, 0.5]], "relaxed_in": "r²SCAN", "starting_structure": "a calculated one from the Alexandria database"}, "ground_state": {"method": "r²SCAN", "program": "our DFT code", "energy_above_hull_meV_per_atom": 0, "magnetic_order": "none"}, "notes_on_the_results": {"notes": ["Within 1.5 eV of the Fermi level the density of states, per eV and atom and averaged over about 0.1 eV, is highest (0.63) at +0.90 eV. It stays above half of that from +0.73 to +1.43 eV. Within 1.5 eV of the Fermi level it is lowest (0.23) at −1.00 eV."]}, "run_times": {"this_property": ["Our DFT code, r²SCAN single point with density of states (11 atoms, 324 k-points, 2,057-point k-mesh for the density of states): 40 s on 16 vCPUs (AMD EPYC)."]}}